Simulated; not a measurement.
{"formula": "PtS2", "space_group": "R-3m", "property": "point defect", "of": {"defect": "Se on S's site"}, "method": {"name": "r²SCAN+rVV10 supercell at one k-point, searched from several starting structures in PBEsol, corrected for its size, and set against HSE06's band edges", "program": "VASP 6.6.1, with our DFT code for the band edges and the permittivity, and pydefect 0.10.1 for the correction"}, "notes": ["Charges from +2 to −2 were calculated, in a supercell of 48 atoms whose images lie 10.2 Å apart. There, at one mean-value k-point, away from Γ, VASP relaxed twelve defect structures with PBEsol, and then, with r²SCAN+rVV10, the best at each charge that the defect held. A relaxation stops, often at its first step in the second functional, once it is predicted to gain under 4 meV more in the first or 8 meV in the second, and that gain is counted. One that runs out of steps may have up to 50 meV left. The size correction (after Kumagai and Oba) uses a static permittivity of 4.1 to 13.3 by axis.", "An electron that might trap itself beside it wasn't sought. Only the nearest neighbours are listed, so longer bonds may be left out.", "The remaining notes are on the crystal's structure and ground state.", "The gap in r²SCAN+rVV10 is typically 20 to 30% too narrow, by our tests."], "values": {"host_band_gap_eV": 2.07, "stable_charges": [0], "transition_levels": [], "formation_energy_with_fermi_level_at_valence_band_top_eV": {"0": 0.14}, "formation_energy_with_fermi_level_in_mid_gap_eV": 0.14, "growth_for_these_energies": {"favours_the_defect": "most", "chemical_potentials_from_elements_at_0_K_eV": {"Se": -0.13, "S": 0.0}, "in_equilibrium_with": ["solid Pt₂SeS₃ from Alexandria"]}}, "structure": {"cell": {"a": 3.523, "c": 18.561}, "sites": [["Pt", "3a", 0, 0, 0], ["S", "6c", 0, 0, 0.4005]], "relaxed_in": "r²SCAN+rVV10", "starting_structure": "a calculated one from the Alexandria database"}, "ground_state": {"method": "r²SCAN+rVV10", "program": "our DFT code", "energy_above_hull_meV_per_atom": 38, "magnetic_order": "none"}, "notes_on_the_results": {"notes": ["Aligned by the mean electrostatic potential, HSE06's valence-band top lies 0.30 eV below r²SCAN+rVV10's, and its conduction-band bottom 0.28 eV above r²SCAN+rVV10's, whose gap is 1.49 eV with the supercell's settings. These values leave out spin–orbit coupling, which widens the ground state's gap by 0.03 eV. Unless it is said below, a deep level stays put while those edges move, so its depth changes by that edge's shift.", "The defect is neutral at every Fermi level, with no level in the gap.", "At a charge of 0, it has 3 Pt at 2.50 Å, where S had 3 Pt at 2.39 Å.", "The remaining notes are on the crystal's structure and ground state.", "The crystal lies 38 meV per atom above another structure of this formula, a measured one (COD 1541044) in space group P-3m1."], "on_the_method": {"known_error": "This sort of defect wasn't checked systematically, but donors' levels deeper than 0.1 eV were 0.4 eV from measured ones on average, and anion vacancies' 0.6 eV; formation energies were 0.5 eV off for Schottky and Frenkel pairs, nearly all in halides, and a like calculation of neutral oxygen vacancies was 0.8 eV off."}}, "run_times": {"this_property": ["Our DFT code, r²SCAN single point, 2 runs (3 atoms): 3 s (196 k-points) and 5 s (578 k-points) on 4 vCPUs (AMD EPYC).", "Our DFT code, r²SCAN single point with band energies, 3 runs (3 atoms, 196 k-points): from 3 s (bands at 100 k-points) to 5 s (bands at 70 k-points) on 4 vCPUs (AMD EPYC), summing to 11 s.", "Our DFT code, HSE06 single point with band energies (3 atoms, 196 k-points, bands at 6 k-points): 31 s on 16 vCPUs (AMD EPYC).", "Our DFT code, r²SCAN single point with band energies (3 atoms, 256 k-points, bands at 4 k-points): 5 s on 4 vCPUs (AMD EPYC).", "Our DFT code, r²SCAN DFPT Γ-point phonons, permittivity and Born charges with their ground state (3 atoms, 256 k-points, further k-points of its own for the field's response): 29 s on 4 vCPUs (AMD EPYC).", "pydefect, finite-size charge corrections, 10 runs: 2 to 3 s each on 4 vCPUs, summing to 22 s.", "Its runs, timed or not, include those on the perfect crystal, and any on an element, but not those behind its hull of competing phases."]}}